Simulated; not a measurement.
{"formula": "Nb3Ge", "space_group": "Pm-3n", "property": "electric field gradients and quadrupole couplings", "method": {"name": "r²SCAN", "program": "dft", "known_error": "In our tests on 74 crystals, none a known magnet or with a U, 83 quadrupole couplings lay typically 10% from the measured ones, but small ones can be far off, and in four salts with nearly degenerate d orbitals Fe's Mössbauer splittings were mostly 1.6 to 3 times too large."}, "notes": ["The gradients are for atoms at rest. Vzz is the tensor's principal value of largest size. A coupling is the size of eQVzz/h, for the isotope's tabulated quadrupole moment Q (Stone, IAEA, INDC(NDS)-0833, 2021).", "The gradients are those of the magnetic state, whose order, uneven filling of the orbitals or slight distortion can give a site a gradient or an asymmetry that the structure's symmetry forbids. Where it makes a site's atoms differ, the largest is given. An NQR line leaves out the hyperfine field of that order, which would split it.", "The remaining notes are on the crystal's structure and ground state.", "A real form can lie above another if it is made at high pressure or temperature. DFT can also misrank two forms, as r²SCAN puts rutile above anatase, and hcp Co above bcc."], "caution": "The crystal's structure or ground state is in some doubt; see the notes after the results.", "structure": {"cell": {"a": 5.147}, "sites": [["Nb", "6c", 0.25, 0, 0.5], ["Ge", "2a", 0, 0, 0]], "relaxed_in": "r²SCAN", "starting_structure": "a calculated one from the Materials Project"}, "values": {"sites": {"Nb": {"Vzz_1e21_V_per_m2": 8.55, "asymmetry": 0.0, "Vzz_axis": "along ⟨100⟩ (towards a neighbouring Nb)", "isotope": "93Nb", "quadrupole_coupling_size_MHz": 66.1, "highest_NQR_line_MHz": 11.0}, "Ge": {"Vzz_1e21_V_per_m2": 0.0}}}, "ground_state": {"method": "r²SCAN", "program": "dft", "energy_above_hull_meV_per_atom": 50, "magnetic_order": "ferromagnetic", "kind_of_order_is_decided_in_this_method": false}, "notes_on_the_results": {"notes": ["By Löwdin's projections, Nb's d orbitals hold 4.37 electrons, and dxy + dx²−y² − (dxz + dyz)/2 − dz² is −0.06, with z along the axis of Vzz. These counts move charge from anions to cations, so they compare only between sites with like neighbours, and to about 0.03 electron. A positive imbalance makes Vzz more positive, but uneven p orbitals, which aren't counted, often outweigh it.", "The remaining notes are on the crystal's structure and ground state.", "Another structure of this formula, one from the Materials Project in space group P4_2/n, lies 42 meV per atom below the crystal.", "The magnetic order is undecided, since the lowest states are too close to rank with confidence. DFT often gives a metal weak moments that the real one lacks, so this one's may not be real."]}, "run_times": {"this_property": ["r²SCAN single point with electric field gradients (8 atoms, 2,916 k-points, spin-polarised): 25 s on 16 vCPUs (AMD EPYC).", "r²SCAN single point with electric field gradients (8 atoms, 1,372 k-points, spin-polarised): 29 s on 4 vCPUs (AMD EPYC).", "r²SCAN single point (8 atoms, 686 k-points, spin-polarised): 21 s on 4 vCPUs (AMD EPYC).", "Together these used 10 vCPU-minutes."]}}